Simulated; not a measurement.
{"formula": "Ba3Rh2HfO9", "space_group": "P-3m1", "property": "band gap", "method": {"name": "HSE06, without phonons or spin–orbit coupling", "program": "The DFT code, with its own PAW data", "known_error": "In our one test on a magnet of a 4d or 5d metal HSE06's gap was about 2 eV wider than the measured one, and in 44 magnetic insulators of 3d metals it missed by 0.7 eV on average."}, "notes": ["An atomic sphere holds only a third to three quarters of a 4d or 5d ion's spin.", "The remaining notes are on the crystal's structure and ground state.", "Without a U, r²SCAN can turn an insulating oxide or halide with moments into a metal.", "The magnetic orders were compared without spin–orbit coupling, which is strong on Rh, and can change which is lowest.", "r²SCAN can give a metal moments that are too large, or that the real one lacks, and can choose the wrong order."], "caution": "Some of these results are doubtful; see the notes after them.", "values": {"band_gap_eV": 0.96, "gap_type": null, "least_direct_gap_eV": null, "sizes_of_the_largest_moments_within_atomic_spheres_μB": {"Rh": 0.59, "O": 0.16}}, "structure": {"cell": {"a": 5.732, "c": 7.038}, "sites": [["Ba", "1a", 0, 0, 0], ["Ba", "2d", "1/3", "2/3", 0.3226], ["Rh", "2d", "1/3", "2/3", 0.835], ["Hf", "1b", 0, 0, 0.5], ["O", "3e", 0.5, 0, 0], ["O", "6i", 0.17, 0.83, 0.6697]], "relaxed_in": "r²SCAN", "starting_structure": "a calculated one from the Alexandria database"}, "ground_state": {"method": "r²SCAN", "program": "dft", "energy_above_hull_meV_per_atom": 39, "band_gap_eV": 0.0, "band_gap_with_spin_orbit_eV": 0.0, "magnetic_order": "ferromagnetic"}, "notes_on_the_results": {"notes": ["By itself the majority spin has a gap of 2.23 eV, and the minority spin one of 0.96.", "The band edges were sought over the whole zone, but the least direct gap wasn't.", "HSE06's state is the lowest that the DFT code found in a search among other orbitals, spin states and valences, in the ground state's cell and magnetic order.", "It lies 10 meV per atom below the state that HSE06 reaches without a search, which has no gap.", "Its electrons have less symmetry than the structure, which wasn't relaxed in that state.", "A distortion would probably widen the gap.", "The search can miss a lower state, and doesn't try orders of the charges or orbitals that need a larger cell.", "The gap is from a k-mesh of 100 points, and changes by under 1% on one of 294.", "HSE06 can hold up moments and open a false gap in a compound of a 4d or 5d metal that is really a metal, as many ruthenates and molybdates are.", "The structure was relaxed as a metal's, since r²SCAN leaves it no gap.", "The remaining notes are on the crystal's structure and ground state.", "The Rh ions lie on a symmetry axis and, by a rough count from the net moment, may have their d level partly filled. Uniform strains that split it led to no clearly lower state, but no run started from a Jahn–Teller distortion that alternates from ion to ion. So r²SCAN could have missed a gap that needs such a distortion, or an order of the orbitals or charges.", "The ground state's Fermi level lies about 0.3 eV below a gap of about 0.4 eV, with 2 holes between them for every 15 atoms."]}, "run_times": {"this_property": ["HSE06 single point (15 atoms, 100 k-points, spin-polarised): 96 s on 16 vCPUs (Intel Xeon).", "HSE06 search for a lower state of the electrons (15 atoms, 100 k-points, spin-polarised): 28 min on 16 vCPUs (Intel Xeon).", "HSE06 single point with a search for the band edges (15 atoms, 100 k-points, spin-polarised): 5.1 min on 16 vCPUs (Intel Xeon).", "HSE06 single point with a search for the band edges, on a denser k-mesh (15 atoms, 294 k-points, spin-polarised): 12 min on 16 vCPUs (Intel Xeon).", "Together these used 12 vCPU-hours."]}}